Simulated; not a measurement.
{"material": "amorphous Er₀.₆Sc₀.₄O₁.₅ on InAlAs₂", "family": "amorphous insulators on silicon, germanium and other cubic channels", "design": {"channel": "InAlAs2", "host": "Er", "guest": "Sc", "share": 0.4, "nitrogen": 0}, "what": "one cell of amorphous Er₀.₆Sc₀.₄O₁.₅", "formula": "Er24Sc16O60", "method": "Quenched from the melt with the learned potential PET-MAD, which also gave the vibrations, and relaxed with its cell in r²SCAN (our DFT code). The gap with vibrations is from one snapshot, so its difference from the gap at rest is noisy. A gap is at Γ. It passes over one filled level for every 20 anions, and up to as many empty ones that are spread over fewer than ten atoms. The optical permittivity is from r²SCAN in VASP.", "check_against_measurements": {"summary": "This method failed its check, against internal photoemission from one group on 12 channels and photoemission from seven groups on silicon. Between channels, a change in the insulator's conduction edge over the channel's valence edge was 0.68 eV off (root mean square), where 0.5 was allowed and predicting no change gives 0.70. A change of insulator was 0.69 eV off for electrons, against 0.64, and 0.87 for holes, against 0.92. Without silica, both were about twice as far off as predicting no change. Against internal photoemission, the conduction edges of insulators other than silica lay 0.5 eV too low on silicon, on average, and 0.5 eV too high on germanium. Barriers for holes were 0.7 eV too high on average, and Al₂O₃'s and HfO₂'s on silicon 0.9 to 2.3 eV too high. Nine of the alloy channels weren't compared, SiGe among them. The channel's gap, which the barrier for electrons subtracts, is unchecked, as are the density, the permittivity and the bonds.", "properties": {}}, "known_limit": "Where our DFT code holds a lanthanide's 4f shell in the core, it uses pslibrary's PAW files with an added f projector. That projector was set by agreement with VASP, so a repeat in VASP isn't wholly independent.", "caveats": ["The learned potential treated Er as Y. DFT has Er with its 4f shell in the core, so the edges leave out any 4f levels.", "By our own rule, a cell is partly crystallised if its cations' strongest Bragg peak is over half a perfect crystal's. Glassy ones have 0.15 to 0.4 of it, and some lie between.", "The hybrid's gaps of these glasses can miss those of real films by about 2 eV either way. Silica's is 9.9 eV against a measured 8.9 (Afanas'ev and Stesmans, 2000)."], "quench_ps": 13.8, "partly_crystallised": false, "density_g_cm3": 6.914, "optical_permittivity_zz": 3.934, "gap_ev": {"r2scan": 4.316, "hse06": 5.326, "dielectric_dependent_pbe0": 6.101, "dielectric_dependent_pbe0_with_vibrations": 5.797}, "cations": {"Er": {"anions_around": 6.25, "median_bond_angstrom": 2.261}, "Sc": {"anions_around": 5.312, "median_bond_angstrom": 2.08}}, "largest_force_left_ev_angstrom": 0.027, "structure_from_learned_potential": {"lattice_angstrom": [[11.2, 0.0, 0.0], [0.0, 11.2, 0.0], [0.0, 0.0, 11.2]], "sites_fractional": [["Er", 0.8174, 0.6138, 0.7958], ["Er", 0.6691, 0.1629, 0.2516], ["Er", 0.168, 0.1765, 0.2913], ["Sc", 0.324, 0.6956, 0.5075], ["Sc", 0.7484, 0.8699, 0.3324], ["O", 0.4816, 0.6598, 0.9753], ["O", 0.7289, 0.9579, 0.9249], ["Er", 0.0689, 0.8341, 0.3187], ["O", 0.6219, 0.8062, 0.2134], ["O", 0.2104, 0.8195, 0.8968], ["O", 0.7796, 0.1783, 0.8314], ["O", 0.604, 0.3087, 0.1267], ["O", 0.307, 0.0325, 0.3159], ["Er", 0.8788, 0.3448, 0.1369], ["O", 0.2231, 0.551, 0.476], ["O", 0.5213, 0.5631, 0.203], ["O", 0.2365, 0.0055, 0.6977], ["O", 0.7667, 0.4361, 0.899], ["Sc", 0.6829, 0.1138, 0.9821], ["O", 0.4328, 0.8488, 0.539], ["Sc", 0.7711, 0.0064, 0.7532], ["O", 0.612, 0.0119, 0.6731], ["Er", 0.0769, 0.4954, 0.6075], ["O", 0.9743, 0.4632, 0.4412], ["Er", 0.1712, 0.2054, 0.6391], ["O", 0.3505, 0.6479, 0.6966], ["Sc", 0.8461, 0.3366, 0.4965], ["Er", 0.3444, 0.6684, 0.1431], ["O", 0.6405, 0.6198, 0.7105], ["O", 0.7935, 0.1565, 0.5077], ["O", 0.0753, 0.1633, 0.8022], ["O", 0.5025, 0.4016, 0.9199], ["O", 0.3942, 0.7513, 0.3202], ["Sc", 0.1581, 0.1834, 0.9612], ["O", 0.3078, 0.0717, 0.942], ["Sc", 0.3636, 0.7288, 0.8541], ["Er", 0.6281, 0.423, 0.2921], ["Sc", 0.8618, 0.6079, 0.4301], ["O", 0.5378, 0.1638, 0.8788], ["O", 0.1156, 0.097, 0.4866], ["Er", 0.4202, 0.04, 0.7765], ["O", 0.246, 0.3852, 0.6553], ["O", 0.9155, 0.6372, 0.5963], ["O", 0.7326, 0.4853, 0.444], ["O", 0.0504, 0.3559, 0.2194], ["Er", 0.1573, 0.4321, 0.0528], ["Er", 0.2842, 0.9762, 0.5065], ["Er", 0.8749, 0.6719, 0.1229], ["O", 0.503, 0.3866, 0.6601], ["O", 0.9957, 0.7757, 0.7888], ["Er", 0.6359, 0.3215, 0.7978], ["O", 0.7597, 0.3867, 0.654], ["O", 0.4043, 0.8596, 0.078], ["Er", 0.5972, 0.8251, 0.0014], ["O", 0.4883, 0.5563, 0.4656], ["O", 0.9398, 0.9946, 0.6659], ["O", 0.5601, 0.0636, 0.1147], ["O", 0.6237, 0.0059, 0.3666], ["O", 0.2178, 0.3211, 0.4063], ["Sc", 0.0935, 0.6566, 0.8866], ["Er", 0.9292, 0.3152, 0.8084], ["Sc", 0.936, 0.0151, 0.1225], ["O", 0.7398, 0.6843, 0.9715], ["O", 0.2365, 0.5226, 0.2024], ["O", 0.2468, 0.2325, 0.122], ["O", 0.0734, 0.014, 0.0059], ["Er", 0.4616, 0.9382, 0.2476], ["Sc", 0.9212, 0.8133, 0.6231], ["Er", 0.5814, 0.1286, 0.5205], ["Sc", 0.1298, 0.4682, 0.3354], ["O", 0.4886, 0.8565, 0.8212], ["O", 0.9681, 0.6677, 0.3012], ["O", 0.9977, 0.3099, 0.6185], ["O", 0.7944, 0.3002, 0.3092], ["O", 0.0125, 0.3049, 0.9881], ["O", 0.0168, 0.5902, 0.0283], ["O", 0.0137, 0.0439, 0.2757], ["O", 0.2536, 0.5805, 0.9302], ["O", 0.8126, 0.1451, 0.1105], ["Er", 0.0871, 0.9588, 0.806], ["Er", 0.3566, 0.4568, 0.7994], ["Er", 0.5828, 0.8018, 0.6528], ["Sc", 0.9416, 0.0576, 0.4906], ["O", 0.7718, 0.5131, 0.1685], ["O", 0.7026, 0.7322, 0.4342], ["O", 0.5411, 0.2767, 0.3932], ["O", 0.9033, 0.8868, 0.4472], ["O", 0.7701, 0.8256, 0.7059], ["O", 0.1783, 0.8062, 0.1623], ["Er", 0.6201, 0.5208, 0.0223], ["Er", 0.3725, 0.3873, 0.498], ["O", 0.1807, 0.8098, 0.4801], ["Er", 0.426, 0.2389, 0.0263], ["Sc", 0.6225, 0.5008, 0.5867], ["Sc", 0.5517, 0.6787, 0.3365], ["Sc", 0.2393, 0.9217, 0.0421], ["O", 0.395, 0.1428, 0.5886], ["O", 0.8664, 0.8658, 0.1863], ["O", 0.268, 0.3244, 0.9135], ["O", 0.0098, 0.5153, 0.7928]]}, "structure_after_r2scan": {"lattice_angstrom": [[10.71, 0.421, 0.303], [0.421, 11.292, 0.006], [0.303, 0.006, 11.331]], "sites_fractional": [["Er", 0.8073, 0.6017, 0.7907], ["Er", 0.6574, 0.1829, 0.2475], ["Er", 0.1852, 0.1586, 0.2985], ["Sc", 0.3085, 0.6638, 0.5362], ["Sc", 0.7533, 0.8694, 0.3379], ["O", 0.4742, 0.663, 0.9784], ["O", 0.7295, 0.9538, 0.9151], ["Er", 0.0552, 0.819, 0.3128], ["O", 0.6352, 0.8035, 0.2255], ["O", 0.2218, 0.8166, 0.9064], ["O", 0.7859, 0.1772, 0.8257], ["O", 0.5775, 0.3336, 0.1436], ["O", 0.3493, 0.0488, 0.349], ["Er", 0.8858, 0.3384, 0.1508], ["O", 0.2184, 0.5292, 0.481], ["O", 0.5142, 0.5894, 0.2161], ["O", 0.2593, 0.9929, 0.6683], ["O", 0.7541, 0.434, 0.8933], ["Sc", 0.695, 0.1105, 0.9751], ["O", 0.4352, 0.7957, 0.5334], ["Sc", 0.7815, 0.0005, 0.7415], ["O", 0.6171, 0.0054, 0.6559], ["Er", 0.0686, 0.4796, 0.6094], ["O", 0.9759, 0.4563, 0.438], ["Er", 0.1801, 0.1893, 0.6277], ["O", 0.3118, 0.6204, 0.7062], ["Sc", 0.8432, 0.3377, 0.5002], ["Er", 0.3418, 0.6901, 0.1467], ["O", 0.6247, 0.6332, 0.7117], ["O", 0.7889, 0.1638, 0.5241], ["O", 0.0846, 0.1693, 0.7991], ["O", 0.4958, 0.4024, 0.9246], ["O", 0.3789, 0.7941, 0.3101], ["Sc", 0.1515, 0.1864, 0.9631], ["O", 0.2838, 0.0549, 0.8951], ["Sc", 0.3696, 0.7175, 0.8432], ["Er", 0.6144, 0.4423, 0.3044], ["Sc", 0.8547, 0.6072, 0.4406], ["O", 0.535, 0.1652, 0.8811], ["O", 0.1274, 0.0856, 0.4793], ["Er", 0.4283, 0.0447, 0.7615], ["O", 0.2354, 0.3681, 0.6667], ["O", 0.9204, 0.6353, 0.5978], ["O", 0.7248, 0.4898, 0.4489], ["O", 0.0736, 0.3456, 0.211], ["Er", 0.1386, 0.4622, 0.0534], ["Er", 0.2852, 0.9341, 0.4864], ["Er", 0.8439, 0.6786, 0.1277], ["O", 0.4976, 0.3936, 0.6705], ["O", 0.039, 0.7895, 0.7668], ["Er", 0.6333, 0.3223, 0.7973], ["O", 0.76, 0.4057, 0.6602], ["O", 0.4209, 0.8766, 0.0727], ["Er", 0.5914, 0.8217, 0.9665], ["O", 0.4741, 0.5496, 0.4647], ["O", 0.9571, 0.9931, 0.6591], ["O", 0.5604, 0.0906, 0.1133], ["O", 0.6348, 0.0191, 0.3559], ["O", 0.2362, 0.3071, 0.3989], ["Sc", 0.0959, 0.6669, 0.8788], ["Er", 0.9293, 0.3141, 0.8098], ["Sc", 0.9445, 0.0175, 0.1341], ["O", 0.7335, 0.6748, 0.9671], ["O", 0.2239, 0.5437, 0.1995], ["O", 0.2633, 0.1289, 0.1158], ["O", 0.0627, 0.0217, 0.9971], ["Er", 0.4784, 0.9537, 0.2307], ["Sc", 0.9614, 0.808, 0.6148], ["Er", 0.5877, 0.1316, 0.5131], ["Sc", 0.142, 0.4535, 0.3349], ["O", 0.4893, 0.8508, 0.8047], ["O", 0.9402, 0.6719, 0.3004], ["O", 0.996, 0.3028, 0.6148], ["O", 0.7904, 0.2988, 0.3154], ["O", 0.006, 0.3203, 0.9862], ["O", 0.0058, 0.6191, 0.0265], ["O", 0.015, 0.0469, 0.287], ["O", 0.2499, 0.5736, 0.9306], ["O", 0.8135, 0.1539, 0.109], ["Er", 0.1149, 0.9641, 0.8034], ["Er", 0.337, 0.4383, 0.8081], ["Er", 0.6072, 0.8075, 0.6333], ["Sc", 0.9461, 0.0557, 0.4856], ["O", 0.7683, 0.5054, 0.1652], ["O", 0.6914, 0.7412, 0.452], ["O", 0.5412, 0.2858, 0.4003], ["O", 0.9015, 0.8898, 0.4484], ["O", 0.7893, 0.8221, 0.7067], ["O", 0.1785, 0.8332, 0.1631], ["Er", 0.6103, 0.5143, 0.0286], ["Er", 0.3744, 0.3697, 0.5114], ["O", 0.1533, 0.7938, 0.4883], ["Er", 0.4333, 0.2438, 0.0368], ["Sc", 0.607, 0.5104, 0.595], ["Sc", 0.5298, 0.7044, 0.3567], ["Sc", 0.2477, 0.9473, 0.0412], ["O", 0.404, 0.1721, 0.6047], ["O", 0.8781, 0.869, 0.1905], ["O", 0.2642, 0.3249, 0.9553], ["O", 0.0049, 0.5164, 0.795]]}, "run_times": ["r²SCAN and HSE06 on the channel's crystal in our DFT code (8 atoms): 322 s on 16 vCPUs (Intel Xeon).", "melt, quench and vibrations of the glass with PET-MAD, 6 runs (100 atoms): 1,440 to 1,552 s each on 4 vCPUs (AMD EPYC).", "r²SCAN relaxation of the glass in our DFT code, 6 runs (100 atoms): 125 to 453 s each on 16 vCPUs (AMD EPYC, Intel Xeon).", "levels of the glass in our DFT code, once with HSE06 and twice with dielectric-dependent PBE0, 6 runs (100 atoms): 222 to 669 s each on 16 vCPUs (AMD EPYC, Intel Xeon).", "melt and quench of the insulator on the channel with PET-MAD, 10 runs (240 atoms): 545 to 1,238 s each on 16 vCPUs (AMD EPYC, Intel Xeon).", "r²SCAN relaxation of the stack in our DFT code, 10 runs (240 atoms): 310 to 1,256 s each on 16 vCPUs (Intel Xeon)."]}